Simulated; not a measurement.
{"formula": "SiTe", "space_group": "Cm", "property": "relaxed structure and formation energy", "method": {"name": "r²SCAN+rVV10", "program": "dft", "known_error": "On layered crystals in our tests, it missed measured formation enthalpies by 0.08 eV per atom and volumes by 1.9% on average. Its competing phases and elements may have used any of our builds. Put on one zero, their energies agreed within 0.13 meV per atom in nine of ten, but about one magnetic run in fifty ended in another state."}, "notes": ["The values with spin–orbit coupling rest on a further run, with no atom moved. All the others leave it out.", "The hull is built from a list of measured and predicted phases of these elements, in the same method. Most of those were relaxed by a learned potential and then loosely by DFT, which in a few left the potential's cell as it was.", "A label such as Si1 counts that element's sites, in the structure's order.", "The formation energy is relative to diamond Si and trigonal Te.", "Without spin–orbit coupling, a narrow gap in r²SCAN+rVV10 of a compound of Sb, Te, Hg or Tl can be too wide as well as too narrow."], "caution": "Some of these results are doubtful; see the notes after them.", "values": {"formation_energy_eV_per_atom": 0.033, "energy_above_hull_meV_per_atom": 113, "cohesive_energy_eV_per_atom": 3.63, "band_gap_eV": 0.64, "gap_is_direct": false, "least_direct_gap_eV": 0.91, "density_g_per_cm3": 4.21, "volume_Å3_per_atom": 30.74, "magnetic_order": "none", "formation_energy_with_spin_orbit_eV_per_atom": 0.037, "band_gap_with_spin_orbit_eV": 0.6, "least_direct_gap_with_spin_orbit_eV": 0.91, "dimensions_of_bonding": 2, "is_polar": true, "nearest_neighbours_Å": {"Si–Si": 2.36, "Si–Te": 2.53}, "neighbours": {"Si1": "2 Si at 2.36 and 2.39 Å and 2 Te at 2.53 Å [2 more Te at 3.77 Å]", "Si2": "2 Si at 2.36 and 2.39 Å and 2 Te at 2.54 Å", "Te": "2 Si at 2.53 and 2.54 Å (75° apart)"}, "lowest_mixture_of_other_formulas": [{"formula": "Si2Te3", "space_group": "P1", "share_of_atoms": 0.833, "formation_energy_eV_per_atom": -0.097, "structure_is_from": "our own calculations"}, {"formula": "Si", "share_of_atoms": 0.167}], "energy_above_that_mixture_meV_per_atom": 113}, "measured": ["Measured on SiTe (amorphous): optical gap 1.24 eV (mobility edge to mobility edge transition, pump-probe reflectivity)."], "structure": {"cell": {"a": 4.872, "b": 13.994, "c": 4.088, "beta": 118.09}, "sites": [["Si", "2a", 0, 0, 0], ["Si", "2a", 0.2804, 0, 0.6528], ["Te", "4b", 0.1362, 0.3577, 0.7643]], "relaxed_in": "r²SCAN+rVV10", "before_relaxation": {"source": "a calculated one from the Alexandria database", "space_group": "Cm", "cell": {"a": 4.822, "b": 14.903, "c": 4.147, "beta": 115.73}, "sites": [["Si", "2a", 0, 0, 0], ["Si", "2a", 0.2784, 0, 0.6398], ["Te", "4b", 0.1389, 0.3657, 0.7636]]}}, "notes_on_the_results": {"notes": ["DFT reaches this structure both by itself and after a learned potential has taken the relaxation's first steps. No distortion of lower symmetry was looked for, except any that an order of spins or orbitals brings, so the crystal may be unstable against one.", "With a gap as narrow as this crystal's, r²SCAN+rVV10 can put the wrong valley lowest, as it does in Ge.", "In a separate calculation of its elastic constants at 0 K, a strain lowered the structure's energy, so it came out mechanically unstable. These values are for it undistorted.", "The strongest bonds, judged by their lengths, form layers, and the shortest contact between those is Te–Te at 3.88 Å.", "Another structure of this formula, one from Alexandria in space group Cmc2_1, lies 55 meV per atom below the crystal. That structure has a formation energy of −0.022 eV per atom and 28.6 Å³ per atom, and is listed with 4 atoms in its primitive cell. On its own mesh of k-points, that structure's gap is 0.7 eV in r²SCAN+rVV10 (a full calculation, which looks between those k-points, may find it up to 1 eV narrower, or closed).", "No moments survive from a start with parallel spins.", "The band gap is indirect, from a point near k = (0.51, 0.06, −0.1) to a point near k = (0.23, 0.97, 0). The least direct gap lies at the zone-boundary point k = (0, 1, 0). Here k is in the reciprocal axes of the conventional cell."]}, "run_times": {"relaxation_and_ground_state": ["The learned potential PET-MAD, first guess at the structure, which DFT may not use (4 atoms): 12 s on 4 vCPUs (AMD EPYC).", "r²SCAN+rVV10 single point, 3 runs (4 atoms): from 7 s (90 k-points) to 15 s (81 k-points, spin-polarised) on 4 vCPUs (AMD EPYC), summing to 31 s.", "r²SCAN+rVV10 relaxation, 3 runs (4 atoms): from 15 s (81 k-points, 6 steps) to 28 s (168 k-points, 9 steps) on 4 vCPUs (AMD EPYC), summing to 58 s.", "r²SCAN+rVV10 relaxation (4 atoms, 320 k-points, 7 steps): 14 s on 16 vCPUs (AMD EPYC).", "r²SCAN+rVV10 single point with band energies (4 atoms, 189 k-points, bands at 304 k-points): 7 s on 16 vCPUs (AMD EPYC).", "r²SCAN+rVV10 single point with band energies, 2 runs (4 atoms, 189 k-points): 11 s (bands at 15 k-points) and 13 s (bands at 55 k-points) on 4 vCPUs (AMD EPYC).", "r²SCAN+rVV10+SOC single point with band energies (4 atoms, 90 k-points, bands at 13 k-points): 17 s on 4 vCPUs (AMD EPYC).", "Together these used 15 vCPU-minutes."]}}